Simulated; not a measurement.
{"formula": "NaAg2UCl8", "space_group": "P-1", "property": "effective masses", "method": {"name": "r²SCAN+U without spin–orbit coupling or phonons, as the bare bands' conductivity masses, averaged over each edge's carriers at 300 K", "program": "The DFT code and BoltzTraP2 26.3.1"}, "notes": ["A carrier's mass is the harmonic mean over directions.", "The distance to the next band is the least at one k-point, among the states within 0.1 eV of the edge.", "A density-of-states mass is that of one band with both spins which would hold as many carriers.", "The moments are held in their order, which a real crystal may have lost at 300 K. Another order, even of nearly the same energy, can halve or double a heavy mass.", "Values are capped at 50 mₑ. A heavier mass is only rough, and the interpolation's noise can make it far too light.", "These masses can depend strongly on the U, and with the same U two codes differed by a quarter in one of our tests. Real carriers in such a crystal may hop as small polarons, which are left out.", "In reality an actinide's 5f bands are much changed by spin–orbit coupling and by correlation, which are left out, so the figures for any edge that is made of them are only a rough guide.", "Coordinates of k are in the reciprocal axes of the conventional cell.", "The remaining notes are on the crystal's structure and ground state.", "The ground state's moments on uranium are the spins alone, without the orbital moments that spin–orbit coupling brings. The real moments on uranium, and their order, may be quite different, or they may vanish.", "In our tests on UO₂, CeO₂ and CeF₃, the gap in r²SCAN+U was about 1 to 3 eV too narrow (against the measured gaps in Chen and Kaltsoyannis, J. Phys. Chem. C 126, 11426, 2022; Lukens et al., Chemical Science, 2023; and Itoh et al., Journal of Luminescence, 2009).", "With spin–orbit coupling a gap in r²SCAN+U is usually too narrow, so it needn't be nearer the real one than the gap without.", "r²SCAN+U can choose the wrong magnetic order, or give one to a crystal that really has none."], "caution": "Some of these results are doubtful; see the notes after them.", "structure": {"cell": {"a": 6.504, "b": 6.617, "c": 8.41, "alpha": 105.45, "beta": 90.85, "gamma": 101.64}, "sites": [["Na", "1a", 0, 0, 0], ["Ag", "2i", 0.4798, 0.6607, 0.1737], ["U", "1b", 0, 0, 0.5], ["Cl", "2i", 0.0916, 0.751, 0.2306], ["Cl", "2i", 0.1298, 0.7858, 0.6713], ["Cl", "2i", 0.3656, 0.2385, 0.5262], ["Cl", "2i", 0.3848, 0.2442, 0.0802]], "relaxed_in": "r²SCAN+U (U = 1 eV on uranium)", "starting_structure": "a calculated one from the Alexandria database"}, "values": {"electron_mass_mₑ": 13, "electron_masses_by_direction_mₑ": {"at 2° from [011]": 6.1, "at 3° from the normal to the bc plane": 22, "at 15° from [01−1]": 40}, "electron_density_of_states_mass_mₑ": 5.4, "effective_density_of_conduction_states_at_300_K_per_cm3": 3.2e+20, "conduction_bottom_at": "zone-boundary point k = (0, 0, 0.5)", "distance_to_the_next_conduction_band_of_its_spin_eV": 0.0, "distance_to_the_conduction_bottom_of_the_other_spin_eV": 0.53, "hole_mass_mₑ": 36, "hole_masses_by_direction_mₑ": {"at 9° from the normal to the ab plane": 20, "at 13° from b": 42, "at 9° from a": "over 50"}, "hole_density_of_states_mass_mₑ": 14, "effective_density_of_valence_states_at_300_K_per_cm3": 1.3e+21, "valence_top_at": "zone-boundary point k = (0.5, −0.5, 0.5)", "distance_to_the_next_valence_band_of_its_spin_eV": 0.22, "distance_to_the_valence_top_of_the_other_spin_eV": 0.02}, "ground_state": {"method": "r²SCAN+U", "program": "dft", "energy_above_hull_meV_per_atom": 53, "magnetic_order": "ferromagnetic", "kind_of_order_is_decided_in_this_method": false}, "notes_on_the_results": {"notes": ["Holes, whose edge lies at the zone-boundary point k = (0.5, −0.5, 0.5): 19.7 mₑ at 9° from the normal to the ab plane, 41.8 at 13° from b and 120 at 9° from a, with a harmonic mean of 36.2. Their density-of-states mass, that of one band with both spins which would hold as many carriers as all their valleys do, is 14.2 mₑ. At the edge's own wavevector, the next band of its spin lies 0.49 eV lower. Among the states within 0.1 eV of the edge, that vertical distance falls to about 0.22 eV. The other spin's edge lies about 0.02 eV lower.", "The gap of these bands, 0.83 eV, is well under HSE06's, 1.91, so their edges may be other states than the real ones, or have other shapes.", "The remaining notes are on the crystal's structure and ground state.", "The magnetic order is undecided, since the lowest states are too close to rank with confidence."], "on_the_method": {"known_error": "We have no test on magnets or on bands as narrow as its electrons' and holes', whose masses depend strongly on the functional and the U, and whose real carriers often hop as small polarons."}}, "run_times": {"this_property": ["r²SCAN+U single point with band energies, 4 runs (12 atoms, 144 k-points, spin-polarised): from 48 s (bands at 297 k-points) to 2.5 min (bands at 320 k-points) on 16 vCPUs, summing to 6.0 min.", "BoltzTraP2, band interpolation and Boltzmann transport (12 atoms, 11 bands, 352 irreducible k-points): 7 s on 4 vCPUs (AMD EPYC).", "Together these used 96 vCPU-minutes."]}}